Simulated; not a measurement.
{"formula": "BaLaCuTe3", "space_group": "Pnma", "property": "orbital make-up of the electronic states", "method": {"name": "r²SCAN+rVV10, with Löwdin's projections of the states", "program": "our DFT code", "known_error": "In our tests on 61 crystals, our DFT code and VASP agreed within 0.05 eV on a centre and 1 point on a share nine times in ten, but another choice of orbitals often changes a share by 10 to 60% of itself, and typically moves a centre by 0.1 eV, or by 0.3 for an early metal's d and 0.7 for a metal's p."}, "notes": ["Our DFT code projects the states on free atoms' orbitals, made orthogonal by Löwdin's method, and our own script averages over energy, so counts and shares are approximate.", "A shell's centre is the mean energy of the middle 80% of its filled states, over all its element's atoms, and its marks are the means around their 10% and 90% points. Its count includes its share of the bonds, so a formally empty shell has one too.", "Energies are from the valence-band top, and states are counted down to −12 eV, or −17 for Ba 5p, La 5d, Te 5s and Te 5p. A shell may have gaps between its marks, so its centre is a mean and needn't be a level. Weight in a distant band can pull a mark far out, and the centre too.", "The shares of the highest filled and the lowest empty state are means over any states that are degenerate with them. Those within 0.3 eV can differ, since a flatter band nearby can outweigh that state.", "The rest of the states lies in shells that aren't named, such as most elements' outer s, or in no orbital, as between the atoms. Most metals' empty p shells aren't projected on, so their neighbours' counts and shares take in part of that weight.", "The empty d shell of Ba is projected on for the shares, and not for the counts.", "The d shells of Ba and La are wide enough to take in part of the neighbours' states, so their weight in the filled states can be too high.", "The f shell of La is empty in the free atom, so its count is mixed in from other states, and its weight in the filled states depends much on the projection.", "These states are calculated without spin–orbit coupling, which would split Ba 5p and Te 5p.", "The remaining notes are on the crystal's structure and ground state.", "r²SCAN+rVV10 puts Cu's and Ag's filled d levels too high, so such a compound's gap is typically 0.6 to 1.1 eV too narrow, and can close.", "With spin–orbit coupling a gap in r²SCAN+rVV10 is usually too narrow, so it needn't be nearer the real one than the gap without."], "caution": "The crystal's structure or ground state is in some doubt; see the notes after the results.", "values": {"filled_shells": {"Ba 5p": {"electrons_per_atom": 6.0, "centre_eV": -13.39, "lower_mark_eV": -13.5, "upper_mark_eV": -12.9}, "La 5d": {"electrons_per_atom": 2.0, "centre_eV": null, "lower_mark_eV": null, "upper_mark_eV": -0.9}, "La 4f": {"electrons_per_atom": 0.2, "centre_eV": -1.21, "lower_mark_eV": -3.8, "upper_mark_eV": -0.3}, "Cu 3d": {"electrons_per_atom": 9.8, "centre_eV": -1.85, "lower_mark_eV": -2.8, "upper_mark_eV": -0.7}, "Te 5s": {"electrons_per_atom": 1.8, "centre_eV": -10.51, "lower_mark_eV": -11.2, "upper_mark_eV": -9.4}, "Te 5p": {"electrons_per_atom": 4.9, "centre_eV": -2.16, "lower_mark_eV": -3.6, "upper_mark_eV": -0.7}}, "shares_within_0.3_eV_of_the_valence_band_top_percent": {"Te 5p": 61, "Cu 3d": 26, "La 4f": 5, "La 5d": 3, "Ba 5d": 2, "the rest": 2}, "shares_within_0.3_eV_of_the_conduction_band_bottom_percent": {"La 5d": 52, "Ba 5d": 31, "Te 5p": 6, "Cu 3d": 3, "La 4f": 2, "the rest": 6}, "shares_of_the_highest_filled_state_percent": {"Te 5p": 67, "Cu 3d": 25, "La 4f": 6, "Ba 5d": 1, "the rest": 1}, "shares_of_the_lowest_empty_state_percent": {"La 5d": 52, "Ba 5d": 33, "Te 5p": 5, "Cu 3d": 5, "the rest": 5}}, "structure": {"cell": {"a": 11.927, "b": 4.52, "c": 14.762}, "sites": [["Ba", "4c", 0.2247, 0.25, 0.0031], ["La", "4c", 0.4854, 0.25, 0.7601], ["Cu", "4c", 0.2602, 0.25, 0.2835], ["Te", "4c", 0.0912, 0.25, 0.3987], ["Te", "4c", 0.2402, 0.25, 0.6806], ["Te", "4c", 0.4447, 0.25, 0.3844]], "relaxed_in": "r²SCAN+rVV10", "starting_structure": "a measured one from the Crystallography Open Database"}, "ground_state": {"method": "r²SCAN+rVV10", "program": "our DFT code", "energy_above_hull_meV_per_atom": 0, "magnetic_order": "none"}, "notes_on_the_results": {"notes": ["Part of La 5d lies far down, among the s bands, which pull its lower mark down to −9.2 eV, and can pull its centre too, which comes out at −2.84 eV, so neither is given as a value.", "The highest energy at which Ba 5p holds most of the states is −13.23 eV, and the next band begins 1.85 eV above that.", "The remaining notes are on the crystal's structure and ground state.", "The ground state's band edges weren't searched for again with spin–orbit coupling, so its gap with that may be too wide."]}, "run_times": {"this_property": ["Our DFT code, r²SCAN+rVV10 single point with density of states, 2 runs (24 atoms, 63 k-points, 240-point k-mesh for the density of states): 1.8 to 2.0 min each on 16 vCPUs (AMD EPYC).", "Of these, the runs added for the analysis of the shells (methods run: r²SCAN+rVV10) used 33 vCPU-minutes.", "Of these, the runs added for the analysis of the band edges (methods run: r²SCAN+rVV10) used 29 vCPU-minutes.", "A calculation may also rest on runs that weren't added for it."]}}